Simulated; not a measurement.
{"formula": "BaSnO3", "space_group": "Pm-3m", "property": "relaxed structure and ground state", "method": {"name": "vdW-DF2", "program": "VASP 6.6.1", "in_general": "The crystal is relaxed with density functional theory in VASP, a plane-wave PAW code, using vdW-DF2, a nonlocal van der Waals functional, with spin. DFT starts from a learned potential's guess (PET-MAD or PET-OMat) where that lies near the starting structure, and from the starting structure too where the guess goes far. A few collinear magnetic orders are tried wherever a moment survives, and the relaxation keeps the starting symmetry unless such an order lowers it. All this is at 0 K, for perfectly ordered crystals, without zero-point energy, spin–orbit coupling or a Hubbard U. VASP gives the energies, forces and stresses, and our own optimiser moves the atoms and the cell, with the stress corrected for the finite cutoff."}, "structure": {"cell": {"a": 4.255}, "sites": [["Ba", "1a", 0, 0, 0], ["Sn", "1b", 0.5, 0.5, 0.5], ["O", "3c", 0, 0.5, 0.5]], "relaxed_in": "vdW-DF2", "starting_structure": "a measured one from the Crystallography Open Database", "before_relaxation": {"space_group": "Pm-3m", "cell": {"a": 4.108}, "sites": [["Ba", "1a", 0, 0, 0], ["Sn", "1b", 0.5, 0.5, 0.5], ["O", "3c", 0, 0.5, 0.5]]}}, "values": {"volume_Å3_per_atom": 15.41, "density_g_per_cm3": 6.55, "formation_energy_eV_per_atom": -2.375, "band_gap_eV": 0.0, "magnetic_order": "none"}, "measured": ["Measured at an unlisted temperature: a = 4.108 Å (Megaw, Proceedings of the Physical Society, London 58, 133, 1946; COD 1538370). Cells that old were often given in kX units, and so may be 0.2% too short. The relaxed volume is 11.1% larger."], "notes_on_the_results": {"notes": ["Relaxed BaSnO₃: space group Pm-3m, 5 atoms in the primitive cell, 15.41 Å³ per atom, 6.55 g/cm³", "Neighbours: Ba has 12 O at 3.01 Å [BaO₁₂ cuboctahedron]. Sn has 6 O at 2.13 Å [SnO₆ octahedron]. O has 2 Sn at 2.13 Å (180° apart) and 4 Ba at 3.01 Å. The shortest Ba–Sn distance is 3.68 Å.", "Formation energy: −2.375 eV per atom, from bcc Ba (space group Im-3m), grey Sn (space group Fd-3m) and O₂ molecules.", "Magnetism: no moments survive from a start with parallel spins.", "Band gap (vdW-DF2): none, as the valence and conduction bands overlap, by at least 0.14 eV. The density of states at the Fermi level, averaged over about 0.1 eV, is under 0.02 per eV per atom."]}, "run_times": {"this_calculation": ["VASP, vdW-DF2 single point, 2 runs (5 atoms): 26 s (686 k-points) and 33 s (54 k-points, spin-polarised, light settings) on 16 vCPUs (AMD EPYC).", "The learned potential PET-OMat, finite-difference Hessian to precondition DFT's relaxation (5 atoms): 8 s on 4 vCPUs (AMD EPYC).", "VASP, vdW-DF2 relaxation (5 atoms, 256 k-points, 3 steps): 64 s on 16 vCPUs (AMD EPYC).", "VASP, vdW-DF2 single point with band energies (5 atoms, 686 k-points, bands at 265 k-points): 77 s on 16 vCPUs (AMD EPYC).", "Together these used 54 vCPU-minutes."]}}